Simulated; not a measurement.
{"formula": "CrPd9In2", "space_group": "P4/mmm", "property": "magnetic ground state among collinear orders", "method": {"name": "r²SCAN", "program": "dft", "known_error": "On metals of V to Ni other than oxides and halides in our tests, it told rightly whether a magnet has a net moment or is an antiferromagnet in 82 of 96, made strong magnets' net moments 14% too large on average, and gave moments to 13 of 22 that have no magnetic order. Its competing phases and elements may have used any of our builds. Put on one zero, their energies agreed within 0.13 meV per atom in nine of ten, but about one magnetic run in fifty ended in another state."}, "notes": ["The moments are spins alone, and a site's is that within a sphere whose radius is about 0.4 of its atom's shortest bond.", "r²SCAN puts the magnetic metals Cr, Fe and Co too low in energy beside many of their compounds, so one that has been made can seem unstable, most of all where that element is among its competing phases.", "Plain r²SCAN's moments in the antiferromagnetic metals that we tested were about right where the measured ones are large, but 1 to 2 μB too high where those are about 2 μB or less. Plain r²SCAN also gives moments, small or large, to many metals that have no magnetic order."], "caution": "Some of these results are doubtful; see the notes after them.", "values": {"magnetic_order": "antiferromagnetic", "kind_of_order_is_decided_in_this_method": true, "net_moment_μB_per_formula_unit": 0.0, "site_moments_μB": {"Cr": [3.32, -3.32]}, "list_of_orders": [{"order": "the ground state's order (spins opposed in all of the Cr–Cr pairs at 3.96 Å and none at 11.88 Å)", "energy_meV_per_magnetic_atom": -114}, {"order": "spins opposed in all of the Cr–Cr pairs at 3.96 Å and all at 11.88 Å", "energy_meV_per_magnetic_atom": -110}, {"order": "spins opposed in half of the Cr–Cr pairs at 3.96 Å and all at 11.88 Å", "energy_meV_per_magnetic_atom": -60}, {"order": "spins opposed in half of the Cr–Cr pairs at 3.96 Å and none at 11.88 Å", "energy_meV_per_magnetic_atom": -57}, {"order": "parallel spins", "energy_meV_per_magnetic_atom": 0}]}, "structure": {"cell": {"a": 3.963, "c": 11.877}, "sites": [["Cr", "1a", 0, 0, 0], ["Pd", "1c", 0.5, 0.5, 0], ["Pd", "2e", 0, 0.5, 0.5], ["Pd", "2h", 0.5, 0.5, 0.3286], ["Pd", "4i", 0, 0.5, 0.1591], ["In", "2g", 0, 0, 0.3309]], "relaxed_in": "r²SCAN", "starting_structure": "a calculated one from the Alexandria database"}, "ground_state": {"method": "r²SCAN", "program": "dft", "energy_above_hull_meV_per_atom": 19}, "notes_on_the_results": {"notes": ["By their coarse meshes of k-points, the list's energies can be several meV off.", "Spins are opposed in all of the Cr–Cr pairs at 3.96 Å and in none at 5.61 Å. The spins form alternating (110) layers, 2.8 Å apart.", "This is the lowest state found from six collinear starts. The list's distances and energies, per Cr, are from rougher runs with fewer k-points, on the structure relaxed from parallel spins. With the full k-points, and relaxed only where that promised a gain, this state lies 118 meV per Cr below parallel spins. Relaxing this order promised next to no gain, so its structure is the one to which the parallel start relaxed. The list leaves out further states, from −0.1 up."]}}